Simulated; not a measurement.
{"formula": "ScPt2Ag", "space_group": "P4/mmm", "property": "relaxed structure and formation energy", "method": {"name": "r²SCAN", "program": "our DFT code", "known_error": "On alloys and other crystals with few anions or none in our tests, it missed measured formation enthalpies by 0.05 eV per atom and volumes by 1.5% on average. Its competing phases and elements may have used any of our builds. Put on one zero, their energies agreed within 0.13 meV per atom in nine of ten, but about one magnetic run in fifty ended in another state."}, "notes": ["A learned potential took the relaxation's first steps, and DFT finished it. No distortion of lower symmetry was looked for, except any that an order of spins or orbitals brings, so the crystal may be unstable against one.", "The values with spin–orbit coupling rest on a further run, with no atom moved. All the others leave it out. In our tests on six compounds, our DFT code and VASP differed by 0.01 eV per atom on average in the coupling's effect on the formation energy.", "The hull is built from a list of measured and predicted phases of these elements, in the same method. Most of those were relaxed by a learned potential and then loosely by DFT, which in a few left the potential's cell as it was.", "In our tests the cohesive energies of 22 transition metals missed by 0.4 eV per atom on average, and a compound carries its elements' errors in proportion.", "The states at the Fermi level are averaged over about 0.1 eV.", "The formation energy is relative to hcp Sc (ferromagnetic in r²SCAN, unlike the real metal; the moments lower that metal by about 40 meV per Sc atom), fcc Pt and fcc Ag.", "Our list of phases has no other structure of this formula, so none was compared."], "values": {"formation_energy_eV_per_atom": -0.869, "energy_above_hull_meV_per_atom": 45, "cohesive_energy_eV_per_atom": 5.43, "band_gap_eV": 0.0, "states_at_fermi_level_per_eV_per_atom": 0.17, "unenhanced_sommerfeld_coefficient_mJ_per_K2_per_mol_of_atoms": 0.39, "density_g_per_cm3": 13.83, "volume_Å3_per_atom": 16.3, "magnetic_order": "none", "formation_energy_with_spin_orbit_eV_per_atom": -0.841, "band_gap_with_spin_orbit_eV": 0.0, "states_at_fermi_level_with_spin_orbit_per_eV_per_atom": 0.16, "dimensions_of_bonding": 3, "is_polar": false, "nearest_neighbours_Å": {"Pt–Ag": 2.82, "Sc–Pt": 2.82}, "neighbours": {"Sc": "8 Pt at 2.82 Å and 4 Ag at 2.91 Å [cuboctahedron]", "Pt": "4 Sc at 2.82 Å, 4 Ag at 2.82 Å and 4 Pt at 2.91 Å [cuboctahedron]", "Ag": "8 Pt at 2.82 Å and 4 Sc at 2.91 Å [cuboctahedron]"}, "shortest_distances_of_other_pairs_Å": {"Sc–Sc": 3.86, "Ag–Ag": 3.86}, "lowest_mixture_of_other_formulas": [{"formula": "ScPt2", "space_group": "I4_1/amd", "share_of_atoms": 0.75, "formation_energy_eV_per_atom": -1.218, "structure_is_from": "Alexandria"}, {"formula": "Ag", "share_of_atoms": 0.25}], "energy_above_that_mixture_meV_per_atom": 45}, "structure": {"cell": {"a": 4.109, "c": 3.863}, "sites": [["Sc", "1a", 0, 0, 0], ["Pt", "2e", 0, 0.5, 0.5], ["Ag", "1c", 0.5, 0.5, 0]], "relaxed_in": "r²SCAN", "before_relaxation": {"source": "a calculated one from the Alexandria database", "space_group": "P4/mmm", "cell": {"a": 4.141, "c": 3.891}, "sites": [["Sc", "1a", 0, 0, 0], ["Pt", "2e", 0, 0.5, 0.5], ["Ag", "1c", 0.5, 0.5, 0]]}}, "notes_on_the_results": {"notes": ["No lower state came from starting with parallel spins.", "Its electrons could fill whole bands, but these overlap the next by at least 1.83 eV."]}, "run_times": {"relaxation_and_ground_state": ["The learned potential PET-MAD, first guess at the structure, which DFT may not use (4 atoms): 11 s on 4 vCPUs (AMD EPYC).", "Our DFT code, r²SCAN single point, 4 runs (4 atoms): from 5 s (490 k-points, light settings) to 7 s (490 k-points, spin-polarised, light settings) on 4 vCPUs (Intel Xeon), summing to 25 s.", "Our DFT code, r²SCAN relaxation (4 atoms, 588 k-points, 6 steps): 11 s on 4 vCPUs (Intel Xeon).", "Our DFT code, r²SCAN relaxation (4 atoms, 3,168 k-points, 5 steps): 10 s on 16 vCPUs (AMD EPYC).", "Our DFT code, r²SCAN single point with band energies (4 atoms, 640 k-points, bands at 307 k-points): 11 s on 4 vCPUs (Intel Xeon).", "Our DFT code, r²SCAN single point with density of states (4 atoms, 2,000 k-points): 15 s on 4 vCPUs (Intel Xeon).", "Our DFT code, r²SCAN+SOC single point with density of states (4 atoms, 2,000 k-points): 13 s on 16 vCPUs (AMD EPYC).", "Together these used 11 vCPU-minutes."]}}